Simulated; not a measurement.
{"material": "amorphous SiO₂/largely crystalline HfO₂ with an oxide layer of 75% Ba and 25% Yb", "family": "dipole layers between amorphous silica and largely crystalline hafnia", "design": {"dopant": "Yb", "codopant": "Ba", "share": 75}, "added_cations_1e14_per_cm2": {"Ba": 5.44, "Yb": 1.81}, "method": "Learned potentials made this structure. NEP89 quenched the two films, and PET-MAD relaxed them, and then, with every mass set to 25 u, melted the middle of the stack at 5000 K, held it at 3200 K for 4.5 ps, cooled it to 1400 K in 9 ps and then to 100 K, and relaxed it. r²SCAN in VASP at 420 eV (PAW, Γ point, dipole correction) then relaxed it for up to 12 steps, towards 0.12 eV/Å. Atoms tagged 0 stayed where the potentials put them, and those tagged 2 moved as one body. A threshold shift is the vacuum step of a blank, which is the same stack with a layer of HfO₂, less this stack's. The learned potential is poor for open 4f shells, so it melted Lu in place of Yb, and only the DFT relaxation tells the two apart. There Yb is trivalent, with its 4f electrons held in the core, so their levels are left out of the gap. Our DFT code has no PAW file of Eu, Gd or Yb with 4f in the core, so VASP calculated these cells. The undoped ones are our DFT code's.", "check_against_measurements": "This method missed its check: for six elements, differences between mean shifts were 0.32 V off, where 0.25 was allowed and predicting no change gives 0.44. That supports a large change's direction, and not its size. The other quantities are unchecked. No measured shift was compared for Ba. No measured shift was compared for Yb.", "limits": "There is no silicon channel, gate metal or fixed charge, and the layer was put at the interface by hand. The potentials have no explicit long-range electrostatics. PET-MAD's energies favour large dipoles more than r²SCAN's do, so it probably exaggerates differences between layers. The slab's free faces can set its gap. The melt's height is fixed by an assumed volume for each oxide, which the added thickness mostly repeats.", "note": "This is one small glass. Its step scatters from glass to glass by 0.6 to 1.2 V, depending on the layer, so only the mean of many is a prediction. A state's shares are of its weight inside VASP's PAW spheres, and another division would give other shares.", "zero_of_the_shifts": "The blank only adds HfO₂ to HfO₂, which should shift nothing, yet its vacuum step lies 0.26 ± 0.05 V from that of the stack with no layer, for an unknown cause. So the zero of these shifts is unsure by about that much, and those from the blank were mostly more negative than the measured ones.", "threshold_shift_of_all_cells_V": {"mean": -1.179, "standard_error": 0.086, "cells": 127, "mean_from_the_stack_with_no_layer": -0.911}, "r2SCAN": {"vacuum_step_hafnia_less_silica_eV": -0.199, "slab_gap_eV": 3.992, "highest_filled_state_shares": {"O": 0.94, "Si": 0.0, "Hf": 0.06, "Ba": 0.0, "Yb": 0.0}, "lowest_empty_state_shares": {"O": 0.39, "Si": 0.17, "Hf": 0.11, "Ba": 0.21, "Yb": 0.13}, "threshold_shift_V": -1.427, "largest_force_left_eV_per_angstrom": 0.211, "dopants": {"Ba": {"effective_coordination_number": 5.53, "oxygen_bond_angstrom": 2.724, "share_of_its_oxygens_on_Si": 0.54, "share_of_its_oxygens_on_Hf": 0.6}, "Yb": {"effective_coordination_number": 5.21, "oxygen_bond_angstrom": 2.219, "share_of_its_oxygens_on_Si": 0.82, "share_of_its_oxygens_on_Hf": 0.45}}, "Si_O_Si_bridges": 38, "oxygens_on_one_Si": 20, "O_O_bonds": 0}, "structure_from_the_learned_potentials": {"cell_angstrom": [10.5, 10.5, 30.0], "elements": "O Si O O O O O O O O O O O Si Si Si O O Si Si O O O O Si Si O Si Si O Si O Si O O O O Si O Si Si O O O Si O O O O O Si O O O O O O O Si O Si O Si O O Si Si Si Si O O O O Hf O O O Hf O O O Hf O O Hf O O Hf Hf O O Hf O O O O Hf O O O O Hf Hf O Hf O Hf Hf O Hf O O O Hf O O Hf O O Hf O O O Hf Hf O Hf O O O O Hf Hf O O Hf O O O O O Hf O O O Ba O Ba O O O Ba O O Ba Yb Ba Ba Yb O O", "tags": "10011000111011110011001000001110011011000111110101101001111000011100110012112122211122112221111112212122222121121222112122112111221221122111222111111111111111111", "positions_angstrom": [[6.525, 0.816, 12.88], [8.002, 7.991, 6.305], [7.133, 3.147, 7.676], [7.938, 6.509, 9.726], [1.333, 6.201, 11.089], [8.863, 3.274, 5.768], [6.727, 7.056, 5.918], [1.797, 2.548, 8.755], [9.916, 7.392, 12.446], [5.925, 4.897, 18.486], [5.932, 1.713, 18.44], [3.029, 1.208, 6.841], [7.881, 9.193, 12.165], [6.374, 9.809, 12.205], [10.078, 3.229, 13.746], [6.015, 6.329, 17.678], [7.755, 9.486, 5.643], [6.931, 1.698, 5.419], [5.016, 4.41, 14.102], [0.754, 0.934, 11.932], [6.109, 5.636, 8.051], [7.339, 0.576, 7.779], [0.444, 4.202, 9.882], [2.779, 5.827, 8.656], [5.842, 5.8, 6.464], [6.678, 1.872, 8.546], [9.803, 2.257, 8.224], [6.895, 0.259, 6.22], [4.651, 8.958, 9.831], [1.825, 6.76, 13.542], [0.619, 6.26, 12.596], [10.271, 7.116, 8.436], [10.006, 3.238, 6.905], [0.497, 2.139, 12.985], [3.715, 4.29, 13.175], [5.298, 10.439, 6.223], [5.702, 5.636, 10.708], [7.064, 2.032, 13.886], [10.113, 4.796, 7.351], [2.876, 5.554, 7.057], [8.895, 7.682, 9.094], [6.914, 2.218, 10.079], [8.514, 2.738, 13.378], [5.537, 10.049, 10.786], [9.42, 8.836, 11.821], [4.201, 1.256, 16.552], [8.03, 8.326, 7.889], [3.082, 4.409, 10.688], [1.516, 6.285, 6.472], [10.445, 10.031, 12.258], [2.844, 0.551, 17.082], [4.183, 9.732, 8.388], [5.487, 5.967, 13.682], [0.881, 2.665, 6.256], [4.234, 6.1, 6.333], [9.404, 8.716, 10.203], [2.314, 0.632, 11.938], [3.674, 8.122, 10.789], [1.878, 5.129, 9.952], [3.01, 3.944, 6.863], [10.464, 6.344, 7.012], [6.355, 4.455, 5.648], [4.367, 0.51, 7.426], [10.365, 4.779, 13.071], [0.089, 1.546, 10.562], [6.278, 6.434, 9.444], [2.219, 2.569, 7.175], [7.271, 3.165, 6.063], [0.351, 2.62, 9.422], [5.773, 7.931, 9.258], [9.401, 7.14, 6.006], [5.075, 1.674, 8.329], [7.034, 10.059, 20.458], [9.15, 10.14, 24.153], [3.846, 7.347, 20.925], [9.567, 10.245, 15.211], [5.65, 8.676, 22.76], [2.501, 0.747, 20.569], [2.15, 0.899, 22.573], [2.151, 3.425, 22.762], [7.401, 0.934, 24.529], [7.13, 8.526, 19.231], [1.796, 9.542, 19.826], [5.223, 6.65, 16.326], [7.399, 7.558, 23.05], [3.898, 6.184, 24.521], [7.069, 7.076, 20.74], [1.277, 3.095, 18.849], [2.15, 10.142, 24.154], [3.901, 8.992, 24.581], [9.148, 0.894, 22.57], [5.785, 1.12, 20.396], [5.204, 7.178, 18.881], [1.786, 0.829, 15.874], [2.614, 3.909, 17.627], [7.279, 2.356, 20.945], [6.067, 7.717, 14.767], [3.9, 0.934, 24.525], [2.15, 8.675, 22.762], [7.493, 6.96, 17.735], [5.651, 6.151, 22.568], [2.058, 6.051, 20.452], [3.9, 2.309, 23.054], [9.15, 3.42, 22.765], [5.65, 4.893, 24.15], [7.397, 3.744, 24.58], [3.899, 7.56, 23.051], [10.39, 1.15, 16.309], [7.399, 8.992, 24.576], [6.058, 0.273, 16.816], [0.888, 2.082, 20.644], [0.401, 3.741, 24.58], [7.001, 1.572, 15.405], [5.651, 10.143, 24.153], [9.152, 8.671, 22.762], [0.397, 6.182, 24.53], [9.082, 8.741, 16.412], [3.672, 4.777, 20.311], [9.154, 6.144, 22.569], [0.509, 8.365, 18.81], [2.144, 6.148, 22.571], [3.901, 3.743, 24.579], [10.205, 2.398, 17.958], [3.735, 8.712, 19.1], [0.4, 7.554, 23.055], [4.877, 4.09, 15.653], [5.233, 5.908, 20.512], [5.374, 9.421, 15.504], [0.401, 8.991, 24.581], [7.4, 6.185, 24.521], [0.711, 4.787, 19.686], [2.15, 4.892, 24.153], [7.399, 2.307, 23.055], [10.485, 10.097, 17.689], [2.501, 1.345, 18.505], [0.4, 2.306, 23.054], [5.65, 3.426, 22.759], [0.536, 7.335, 20.825], [4.193, 10.111, 20.462], [9.117, 8.465, 19.311], [5.653, 0.9, 22.572], [9.15, 4.891, 24.153], [0.398, 0.932, 24.525], [3.976, 2.106, 20.931], [7.95, 7.816, 15.033], [4.317, 2.275, 11.23], [0.083, 7.505, 16.979], [2.833, 9.492, 13.811], [2.291, 7.121, 18.725], [5.483, 8.727, 13.014], [10.3, 3.044, 15.302], [2.135, 5.964, 16.227], [5.437, 9.505, 18.308], [2.922, 9.463, 17.346], [8.785, 5.184, 20.191], [4.638, 3.264, 17.542], [9.198, 0.742, 19.892], [7.935, 4.204, 11.176], [3.913, 6.094, 11.886], [7.765, 9.85, 17.459], [6.095, 3.296, 13.426]]}, "structure_after_r2SCAN": {"cell_angstrom": [10.5, 10.5, 30.0], "elements": "O Si O O O O O O O O O O O Si Si Si O O Si Si O O O O Si Si O Si Si O Si O Si O O O O Si O Si Si O O O Si O O O O O Si O O O O O O O Si O Si O Si O O Si Si Si Si O O O O Hf O O O Hf O O O Hf O O Hf O O Hf Hf O O Hf O O O O Hf O O O O Hf Hf O Hf O Hf Hf O Hf O O O Hf O O Hf O O Hf O O O Hf Hf O Hf O O O O Hf Hf O O Hf O O O O O Hf O O O Ba O Ba O O O Ba O O Ba Yb Ba Ba Yb O O", "tags": "10011000111011110011001000001110011011000111110101101001111000011100110012112122211122112221111112212122222121121222112122112111221221122111222111111111111111111", "positions_angstrom": [[6.557, 1.038, 12.758], [8.002, 7.991, 6.305], [7.133, 3.147, 7.676], [7.918, 6.537, 9.734], [1.066, 6.407, 10.868], [8.863, 3.274, 5.768], [6.727, 7.056, 5.918], [1.797, 2.548, 8.755], [9.969, 7.566, 12.528], [6.118, 5.287, 18.373], [6.156, 2.052, 18.272], [3.029, 1.208, 6.841], [8.007, 9.467, 12.12], [6.479, 10.015, 12.102], [10.219, 3.374, 13.595], [6.157, 6.69, 17.519], [7.755, 9.486, 5.643], [6.931, 1.698, 5.419], [5.336, 4.637, 14.054], [0.889, 1.038, 11.9], [6.109, 5.636, 8.051], [7.339, 0.576, 7.779], [0.439, 4.245, 9.835], [2.779, 5.827, 8.656], [5.842, 5.8, 6.464], [6.678, 1.872, 8.546], [9.803, 2.257, 8.224], [6.895, 0.259, 6.22], [4.691, 9.014, 9.832], [1.988, 6.772, 13.293], [0.645, 6.406, 12.466], [10.271, 7.116, 8.436], [10.006, 3.238, 6.905], [0.705, 2.263, 12.954], [3.972, 4.419, 13.24], [5.298, 10.439, 6.223], [5.672, 5.617, 10.688], [7.256, 2.217, 13.715], [10.113, 4.796, 7.351], [2.876, 5.554, 7.057], [8.895, 7.682, 9.094], [6.938, 2.238, 10.066], [8.722, 2.766, 13.15], [5.629, 10.136, 10.686], [9.516, 8.974, 11.804], [4.417, 1.611, 16.361], [8.03, 8.326, 7.889], [2.931, 4.647, 10.876], [1.516, 6.285, 6.472], [10.609, 10.122, 12.196], [3.051, 0.951, 16.932], [4.183, 9.732, 8.388], [5.675, 6.218, 13.617], [0.881, 2.665, 6.256], [4.234, 6.1, 6.333], [9.427, 8.715, 10.199], [2.463, 0.788, 11.851], [3.735, 8.205, 10.832], [1.804, 5.27, 9.954], [3.01, 3.944, 6.863], [10.464, 6.344, 7.012], [6.355, 4.455, 5.648], [4.367, 0.51, 7.426], [10.43, 4.903, 12.891], [0.104, 1.63, 10.585], [6.254, 6.441, 9.449], [2.219, 2.569, 7.175], [7.271, 3.165, 6.063], [0.356, 2.66, 9.414], [5.76, 7.938, 9.242], [9.401, 7.14, 6.006], [5.075, 1.674, 8.329], [7.289, 10.434, 20.26], [9.385, 10.549, 23.963], [4.077, 7.752, 20.748], [9.777, 10.526, 15.114], [5.885, 9.086, 22.57], [2.736, 1.15, 20.409], [2.385, 1.309, 22.383], [2.386, 3.834, 22.572], [7.636, 1.343, 24.339], [7.324, 8.929, 19.028], [2.024, 9.953, 19.664], [5.294, 6.975, 16.195], [7.634, 7.967, 22.86], [4.133, 6.594, 24.331], [7.279, 7.518, 20.56], [1.51, 3.484, 18.675], [2.386, 10.551, 23.964], [4.136, 9.401, 24.391], [9.383, 1.303, 22.38], [6.015, 1.481, 20.236], [5.41, 7.574, 18.725], [1.962, 1.237, 15.756], [2.85, 4.29, 17.436], [7.495, 2.709, 20.772], [6.26, 8.001, 14.68], [4.135, 1.343, 24.335], [2.385, 9.084, 22.572], [7.626, 7.35, 17.484], [5.886, 6.56, 22.378], [2.321, 6.457, 20.28], [4.135, 2.718, 22.864], [9.385, 3.829, 22.575], [5.885, 5.303, 23.96], [7.632, 4.153, 24.39], [4.134, 7.97, 22.861], [10.556, 1.471, 16.189], [7.634, 9.401, 24.386], [6.26, 0.616, 16.658], [1.129, 2.489, 20.464], [0.636, 4.15, 24.39], [7.242, 1.795, 15.243], [5.886, 10.552, 23.963], [9.387, 9.08, 22.572], [0.632, 6.591, 24.34], [9.259, 9.048, 16.316], [3.908, 5.191, 20.174], [9.388, 6.553, 22.379], [0.769, 8.764, 18.623], [2.379, 6.558, 22.381], [4.136, 4.153, 24.389], [10.444, 2.779, 17.805], [3.948, 9.11, 18.959], [0.635, 7.964, 22.865], [5.388, 4.333, 15.612], [5.477, 6.304, 20.35], [5.567, 9.718, 15.389], [0.636, 9.4, 24.391], [7.634, 6.594, 24.331], [1.006, 5.203, 19.465], [2.385, 5.302, 23.963], [7.634, 2.716, 22.865], [10.682, 10.476, 17.587], [2.759, 1.758, 18.351], [0.636, 2.715, 22.864], [5.885, 3.835, 22.569], [0.752, 7.718, 20.614], [4.413, 10.507, 20.308], [9.322, 8.685, 18.97], [5.888, 1.309, 22.382], [9.385, 5.301, 23.963], [0.633, 1.341, 24.335], [4.218, 2.501, 20.732], [8.134, 8.159, 14.91], [4.369, 2.557, 11.215], [0.357, 7.891, 16.79], [3.118, 9.877, 13.87], [2.534, 7.535, 18.557], [5.612, 8.938, 12.95], [10.356, 3.296, 15.159], [2.33, 6.326, 16.092], [5.632, 9.885, 18.153], [3.116, 9.857, 17.191], [9.129, 5.876, 19.875], [4.874, 3.611, 17.464], [9.421, 1.174, 19.742], [8.045, 4.242, 11.04], [3.95, 6.248, 11.973], [7.963, 10.229, 17.318], [6.392, 3.563, 13.289]]}, "run_times": ["melt and quench of 2 cells with the learned potential PET-MAD, 64 runs (161 atoms): 2,278 to 5,481 s each on 4 vCPUs (AMD EPYC, Intel Xeon).", "r²SCAN relaxation in VASP, 127 runs (161 atoms): 1,347 to 9,140 s each on 16 vCPUs (AMD EPYC, Intel Xeon).", "HSE06 single point in VASP, 4 runs (161 atoms): 1,898 to 2,344 s each on 16 vCPUs (AMD EPYC)."]}